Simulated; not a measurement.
{"formula": "LaIn2AlSe6", "space_group": "C2/c", "property": "orbital make-up of the electronic states", "method": {"name": "r²SCAN+rVV10, with Löwdin's projections of the states", "program": "our DFT code", "known_error": "In our tests on 61 crystals, our DFT code and VASP agreed within 0.05 eV on a centre and 1 point on a share nine times in ten, but another choice of orbitals often changes a share by 10 to 60% of itself, and typically moves a centre by 0.1 eV, or by 0.3 for an early metal's d and 0.7 for a metal's p."}, "notes": ["Our DFT code projects the states on free atoms' orbitals, made orthogonal by Löwdin's method, and our own script averages over energy, so counts and shares are approximate.", "A shell's centre is the mean energy of the middle 80% of its filled states, over all its element's atoms, and its marks are the means around their 10% and 90% points. Its count includes its share of the bonds, so a formally empty shell has one too.", "Energies are from the valence-band top, and states are counted down to −12 eV, or −17 for La 5d, In 5s, In 5p, Al 3p and Se 4p. A shell may have gaps between its marks, so its centre is a mean and needn't be a level. Weight in a distant band can pull a mark far out, and the centre too.", "The shares of the highest filled and the lowest empty state are means over any states that are degenerate with them. Those within 0.3 eV can differ, since a flatter band nearby can outweigh that state.", "The rest of the states lies in shells that aren't named, such as most elements' outer s, or in no orbital, as between the atoms. Most metals' empty p shells aren't projected on, so their neighbours' counts and shares take in part of that weight.", "The d shell of La is wide enough to take in part of the neighbours' states, so its weight in the filled states can be too high.", "The f shell of La is empty in the free atom, so its count is mixed in from other states, and its weight in the filled states depends much on the projection.", "r²SCAN puts the empty f levels of La too low, so their share of the lowest empty states can be too high.", "These states are calculated without spin–orbit coupling, which would split In 5p and Se 4p.", "The remaining notes are on the crystal's structure and ground state.", "The gap in r²SCAN+rVV10 is typically 20 to 30% too narrow, by our tests."], "values": {"filled_shells": {"La 5d": {"electrons_per_atom": 1.7, "centre_eV": null, "lower_mark_eV": null, "upper_mark_eV": -0.9}, "La 4f": {"electrons_per_atom": 0.2, "centre_eV": -1.4, "lower_mark_eV": -3.3, "upper_mark_eV": -0.4}, "In 5s": {"electrons_per_atom": 1.0, "centre_eV": -6.02, "lower_mark_eV": -12.6, "upper_mark_eV": -3.4}, "In 5p": {"electrons_per_atom": 1.5, "centre_eV": null, "lower_mark_eV": null, "upper_mark_eV": -1.4}, "Al 3p": {"electrons_per_atom": 1.7, "centre_eV": null, "lower_mark_eV": null, "upper_mark_eV": -1.8}, "Se 4p": {"electrons_per_atom": 4.6, "centre_eV": -2.13, "lower_mark_eV": -4.7, "upper_mark_eV": -0.6}}, "shares_within_0.3_eV_of_the_valence_band_top_percent": {"Se 4p": 91, "La 5d": 2, "In 5p": 1, "La 4f": 1, "the rest": 3}, "shares_within_0.3_eV_of_the_conduction_band_bottom_percent": {"In 5s": 33, "Se 4p": 26, "La 5d": 13, "La 4f": 5, "Al 3p": 4, "In 5p": 3, "the rest": 15}, "shares_of_the_highest_filled_state_percent": {"Se 4p": 95, "La 4f": 1, "La 5d": 1, "Al 3p": 1, "the rest": 2}, "shares_of_the_lowest_empty_state_percent": {"In 5s": 33, "Se 4p": 22, "La 5d": 18, "Al 3p": 4, "In 5p": 4, "La 4f": 2, "the rest": 17}}, "structure": {"cell": {"a": 13.681, "b": 11.774, "c": 7.642, "beta": 113.08}, "sites": [["La", "4e", 0, 0.1601, 0.25], ["In", "8f", 0.1767, 0.4403, 0.1927], ["Al", "4e", 0, 0.8214, 0.25], ["Se", "8f", 0.1117, 0.0554, 0.6519], ["Se", "8f", 0.132, 0.2425, 0.0378], ["Se", "8f", 0.1358, 0.3825, 0.4835]], "relaxed_in": "r²SCAN+rVV10", "starting_structure": "a calculated one from the Alexandria database"}, "ground_state": {"method": "r²SCAN+rVV10", "program": "our DFT code", "energy_above_hull_meV_per_atom": 103, "magnetic_order": "none"}, "notes_on_the_results": {"notes": ["Part of La 5d lies far down, among the s bands, which pull its lower mark down to −11.1 eV, and can pull its centre too, which comes out at −3.08 eV, so neither is given as a value.", "Part of In 5p lies far down, among the s bands, which pull its lower mark down to −12.5 eV, and can pull its centre too, which comes out at −5.16 eV, so neither is given as a value.", "Part of Al 3p lies far down, among the s bands, which pull its lower mark down to −12.8 eV, and can pull its centre too, which comes out at −5.94 eV, so neither is given as a value."]}, "run_times": {"this_property": ["Our DFT code, r²SCAN+rVV10 single point with density of states (20 atoms, 36 k-points, 392-point k-mesh for the density of states): 2.3 min on 16 vCPUs (Intel Xeon)."]}}